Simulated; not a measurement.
{"property": "formation energy and charge levels of a defect in a 2D semiconductor or insulator", "host": "monolayer PtSe₂ (1T)", "formula": "PtSe2", "defect": "Nb on a site of Pt beside an adatom of H", "symbol": "Nb_Pt–H_ad", "series": ["Atoms on a site of Pt, beside an adatom of H, in monolayer PtSe₂, with what is put in changing", "Monolayers with Nb on the site of a cation beside H as an adatom, with the host changing"], "method": "Plane-wave PAW DFT in our DFT code, on a free-standing monolayer that repeats only in its plane, with no symmetry and no vibrations. r²SCAN+rVV10 made 117 rough relaxations in a cell of 36 sites at one k-point, from different sites, remade bonds, random moves and net spins, and from the lowest neutral shapes among 120 relaxations in a learned potential. The search had no starts from the learned potential PET-MAD. In 3,051 other cases its starts gave a neutral form over 0.1 eV (4% of a typical gap) below the other first starts' in 1.0%, and such a form of another defect in 2.4%. That test covered only neutral states. r²SCAN+rVV10 relaxed the lowest few at each charge in the main cell of 75 sites at Γ, and HSE06, which has no dispersion here, relaxed the lowest few of those, and each charge's shape at the next. r²SCAN+rVV10 also tried HSE06's lowest. rev-vdW-DF2 relaxed only r²SCAN+rVV10's lowest, or failing that HSE06's. Each of these three functionals has its own lattice, which is held. Forces were brought under 0.025 eV/Å. The charges from −2 to +2 were tried. The screened hybrid is a single point on HSE06's structure. It is r²SCAN with a share of exact exchange that follows the sheet's calculated screening, from 6% at short range to 100% at long range. Spin–orbit coupling is only in the values that name it, which are single points with any moment along the normal. Each listed charge's lowest state in the main cell was tested by our DFT code's search for lower electronic states. A charged cell is corrected to a lone defect by our own form of the dielectric-slab correction (after Komsa and others, Phys. Rev. X 4, 031044), with r²SCAN+rVV10's static polarisabilities and the far atoms' potentials.", "lab_check_and_known_error": "This kind missed its lab check for levels, sites and ionisation energies, and passed it for the type of doping. The levels were measured by tunnelling in Mo and W dichalcogenides on substrates, while these sheets are free, and are themselves uncertain by 0.1 to 0.35 eV. With spin–orbit shifts added, HSE06's one-electron levels missed 21 measured depths by 0.30 eV on average (14% of the gap, against a mark of 10%), mostly by being shallower, and ordered 87% of clearly different pairs rightly. Its charge transition levels missed 12 by 0.29 eV (15%), the screened hybrid's by 0.27 (14%), and both ordered only 55% rightly. HSE06 had the measured type of doping in 24 of 26 cases, and the site, shape or spin in 10 of 14, some of them measured on thicker crystals, and two hosts' ionisation energies missed by 3% on average. Before doubtful measurements were set aside those were 25 of 29, 10 of 15 and, for three hosts, 6%. No formation energy was checked against a measurement. In r²SCAN+rVV10, and mostly in Mo and W dichalcogenides, a cell about twice as large moved formation energies and levels by 0.02 eV on average (under 1% of the mean energy or gap), though a shallow carrier's can move by 0.2. In that functional VASP repeated 49 formation energies to 0.02 eV on average (0.7% of their mean size), and 99 levels to under 0.01 eV (0.3% of the gap). In 59 cases from across this kind, a search with three times the starts found an HSE06 state that was over 0.1 eV lower (4% of a typical gap) at 10 of 195 charges, by up to 0.85 eV, though at none in a Mo or W dichalcogenide.", "definitions": "A defect counts as named while its guests stay near their sites and no other atom leaves its own by most of a bond. Other defects of the same atoms, such as swaps, weren't searched in full. Charge transition levels are thermodynamic, between the lowest shapes and spins found at each charge, and include the weakly screened energy of charging a sheet in vacuum. Of the band gaps, only the screened hybrid's and G₀W₀'s have that energy too, so a level just beyond another method's edge (a negative depth) can be inside a free sheet's gap. The screened hybrid's depths can be a few tenths of an eV too large, as its gap is mostly wider than G₀W₀'s and lacks spin–orbit coupling. A substrate or a dielectric would narrow the gap, and make donors and acceptors shallower. A carrier spreads over the cell if its mean weight on the outer half of the atoms is over 60% of that on all. A charge that is only such a carrier isn't counted, and a method that doesn't hold a charge has no value for its levels. A defect that is positive at mid-gap acts as a donor, and one that is negative as an acceptor, while a neutral one may still be a deep trap. There two charges are given where a level lies within 0.1 eV, and a neutral defect's spread carrier counts as given up. The screening length is 2π times the in-plane polarisability. One-electron levels are Kohn–Sham eigenvalues above that method's valence band, aligned by the far atoms with no charge correction. They're among the ten bands on either side of the last filled one, less those that spread over the cell. Without spin or spin–orbit coupling each holds two electrons. HSE06's solid reservoirs have r²SCAN+rVV10's cells, which are scaled to its own minimum unless they hold layers, chains or molecules. In a limit that is rich in one of the host's elements, the monolayer sets the other's, and no further compound is considered. A method in which the monolayer is unstable against its elements has no such limits. Heights count from the bent sheet, and nearest atoms are in Å from the defect's middle, with z along the normal. Moments are Hirshfeld's. A small v is a vacancy.", "notes": ["HSE06 suits metals poorly, so its formation energies that rest on metallic Pt are less sure, though the levels don't rest on that. In HSE06, r²SCAN+rVV10 and rev-vdW-DF2 that metal has a cohesion of about 4.9, 6.1 and 5.9 eV an atom.", "In HSE06 and r²SCAN+rVV10 neutral Nb_Pt–H_ad is metastable, since the same atoms are lower as another defect, which is described at the end. No barrier between them was calculated, and no other neutral value is of that form.", "Nb_Pt–H_ad(+2) fits the model of its charge poorly, so its correction is less sure.", "Nb_Pt–H_ad(-1) is counted, in r²SCAN+rVV10 and the runs that start from it, with another shape. There: One Nb lies 0.31 Å along the normal and 0.54 Å sideways from a site of Pt, with 1 H at 1.77 Å, 6 Se at 2.51 (×2), 2.54, 2.78, 2.80 and 2.84 Å and 2 Pt at 3.13 and 3.22 Å. One H lies 1.88 Å along the normal and 1.38 Å sideways from a site of Pt, with 1 Nb at 1.77 Å. The Nb and the H are 1.78 Å apart.", "In r²SCAN+rVV10 the level to the charge -2 lies well inside the conduction band, and isn't listed.", "In HSE06 the charge -1 is stable over less than 0.15 eV, which is within the method's error."], "host_values": {"lattice_constants_Å": {"HSE06": [3.692], "r²SCAN+rVV10": [3.684], "rev-vdW-DF2": [3.719]}, "bonds_in_HSE06_Å": {"Pt–Se": [2.5]}, "band_gap_eV": {"HSE06": 1.98, "screened hybrid": 2.47, "r²SCAN+rVV10": 1.57, "rev-vdW-DF2": 1.3, "r²SCAN+rVV10 with spin–orbit coupling": 1.4, "G₀W₀ from r²SCAN, on HSE06's structure": 2.35}, "valence_band_from_the_vacuum_eV": {"HSE06": -6.13, "screened hybrid": -6.44, "r²SCAN+rVV10": -5.95, "rev-vdW-DF2": -5.86, "r²SCAN+rVV10 with spin–orbit coupling": -5.75}, "static_screening_length_in_r²SCAN+rVV10_Å": 45.9, "formation_energy_eV_per_formula_unit": {"HSE06": -1.55, "r²SCAN+rVV10": -1.06, "rev-vdW-DF2": -0.88}}, "formation_energy_when_neutral_eV": {"caution": "Some of these results are doubtful; see the notes after them.", "from bcc Nb, H₂ gas and fcc Pt": {"HSE06": -0.21, "r²SCAN+rVV10": -0.45, "rev-vdW-DF2": -0.31}, "on the two limits": "They are lower bounds, since a guest's own compounds with the host's elements may form first, which can raise them by several eV.", "Pt-rich, with Nb from bcc Nb and H from H₂ gas": {"HSE06": -0.21, "r²SCAN+rVV10": -0.45, "rev-vdW-DF2": -0.31}, "Se-rich, with Nb from bcc Nb and H from H₂ gas": {"HSE06": -1.76, "r²SCAN+rVV10": -1.51, "rev-vdW-DF2": -1.19}, "notes_on_the_results": {"caution": ["At the charge 0 the same atoms were 0.2 eV lower as another defect, in HSE06, which isn't counted."]}}, "energy_to_part_it_into_its_two_neutral_defects_eV": {"HSE06": 0.61, "r²SCAN+rVV10": 0.63, "rev-vdW-DF2": 0.74}, "charge_with_the_Fermi_level_at_mid_gap": {"HSE06": "0", "screened hybrid": "0", "r²SCAN+rVV10": "0", "rev-vdW-DF2": "0"}, "charges_stable_within_the_gap": {"HSE06": [1, 0, -1], "screened hybrid": [2, 1, 0, -1]}, "charge_transition_levels": [{"transition": "(+2/+1)", "from_the_vacuum_eV": {"HSE06": -6.17, "screened hybrid": -6.13, "r²SCAN+rVV10": -6.07, "rev-vdW-DF2": -6.03, "r²SCAN+rVV10 with spin–orbit coupling": -6.07}, "above_the_valence_band_eV": {"HSE06": -0.04, "screened hybrid": 0.31, "r²SCAN+rVV10": -0.12, "rev-vdW-DF2": -0.16, "r²SCAN+rVV10 with spin–orbit coupling": -0.32}, "below_the_conduction_band_eV": {"HSE06": 2.02, "screened hybrid": 2.16, "r²SCAN+rVV10": 1.69, "rev-vdW-DF2": 1.47, "r²SCAN+rVV10 with spin–orbit coupling": 1.72}}, {"transition": "(+1/0)", "caution": "Some of these results are doubtful; see the notes after them.", "from_the_vacuum_eV": {"HSE06": -5.36, "screened hybrid": -5.4, "r²SCAN+rVV10": -5.45, "rev-vdW-DF2": -5.6, "r²SCAN+rVV10 with spin–orbit coupling": -5.45}, "above_the_valence_band_eV": {"HSE06": 0.77, "screened hybrid": 1.04, "r²SCAN+rVV10": 0.5, "rev-vdW-DF2": 0.26, "r²SCAN+rVV10 with spin–orbit coupling": 0.3}, "below_the_conduction_band_eV": {"HSE06": 1.21, "screened hybrid": 1.43, "r²SCAN+rVV10": 1.07, "rev-vdW-DF2": 1.04, "r²SCAN+rVV10 with spin–orbit coupling": 1.09}, "notes_on_the_results": {"caution": ["At the charge 0 the same atoms were 0.2 eV lower as another defect, in HSE06, which isn't counted."]}}, {"transition": "(0/-1)", "caution": "Some of these results are doubtful; see the notes after them.", "from_the_vacuum_eV": {"HSE06": -4.23, "screened hybrid": -4.24, "r²SCAN+rVV10": -4.23, "rev-vdW-DF2": -4.33, "r²SCAN+rVV10 with spin–orbit coupling": -4.22}, "above_the_valence_band_eV": {"HSE06": 1.9, "screened hybrid": 2.2, "r²SCAN+rVV10": 1.72, "rev-vdW-DF2": 1.53, "r²SCAN+rVV10 with spin–orbit coupling": 1.53}, "below_the_conduction_band_eV": {"HSE06": 0.08, "screened hybrid": 0.27, "r²SCAN+rVV10": -0.14, "rev-vdW-DF2": -0.23, "r²SCAN+rVV10 with spin–orbit coupling": -0.14}, "notes_on_the_results": {"caution": ["At the charge -1, r²SCAN+rVV10 has another shape or spin than HSE06, and rev-vdW-DF2 starts from that. At the charge 0 the same atoms were 0.2 eV lower as another defect, in HSE06, which isn't counted."]}}], "agreement_of_the_methods": "HSE06, r²SCAN+rVV10 and rev-vdW-DF2 agree on the sign of the formation energy from the elements, and span 0.24 eV, or 53% of the largest. HSE06, screened hybrid, r²SCAN+rVV10 and rev-vdW-DF2 agree on its charge at mid-gap. From the vacuum, the 4 functionals' (+2/+1) levels span 0.14 eV, or 7% of HSE06's gap. From the vacuum, the 4 functionals' (+1/0) levels span 0.24 eV, or 12% of HSE06's gap. From the vacuum, the 4 functionals' (0/-1) levels span 0.10 eV, or 5% of HSE06's gap.", "states": [{"charge": 2, "method": "HSE06", "net_spin_μB": 0, "structure": "One Nb lies 0.28 Å along the normal and 0.61 Å sideways from a site of Pt, with 5 Se at 2.41, 2.50, 2.55, 2.57 and 2.65 Å and 3 Pt at 3.12, 3.25 and 3.52 Å. From it, that site's other neighbours are 1 Se at 3.46 Å. One H lies 1.29 Å beyond the sheet's outer plane of atoms, leaning from its nearest atom, with 1 Se at 1.48 Å. The sheet bends by 0.1 Å across the cell. The Nb and the H are 4.90 Å apart.", "Bader_charges_e": ["Nb +1.73", "H -0.04"], "one_electron_levels_in_the_gap_eV": {"HSE06": ["1.44: empty, 52% on Se, 25% on Pt, 23% on Nb", "1.49: empty, 41% on Nb, 39% on Se, 20% on Pt", "1.76: empty, 58% on Se, 32% on Pt, 10% on Nb"], "r²SCAN+rVV10 with spin–orbit coupling": ["0.84 (×2): empty", "0.88 (×2): empty", "1.13 (×2): empty", "1.36 (×2): empty"]}, "charge_correction_eV": 2.95, "nearest_atoms": ["Nb 1.72 0.92 -0.28", "H -1.72 -0.92 2.68", "Se -0.88 -0.40 1.58", "Se -0.64 1.73 -1.18", "Se 3.30 1.96 -1.77", "Se 1.03 -1.32 -1.29", "Se 1.20 2.85 1.33", "Se 3.09 -0.23 1.46", "Se -2.58 -3.54 1.38", "Se -4.46 -0.30 1.38", "Pt 4.83 0.79 -0.09", "Pt -0.77 -2.44 0.12", "Pt -2.58 0.73 0.14", "Pt 2.99 3.91 -0.11", "Pt 2.95 -2.36 0.02", "Pt -0.70 3.92 0.05"], "next_states_found": [{"higher_by_eV": {"HSE06": 0.17}, "net_spin_μB": 0, "structure": "One Nb lies 0.32 Å along the normal and 0.59 Å sideways from a site of Pt, with 5 Se at 2.41, 2.51, 2.54, 2.58 and 2.64 Å and 3 Pt at 3.14, 3.27 and 3.53 Å. From it, that site's other neighbours are 1 Se at 3.79 Å. One H lies 1.66 Å along the normal and 1.10 Å sideways from a site of Pt, with 1 Se at 1.48 Å. The sheet bends by 0.2 Å across the cell. The Nb and the H are 2.64 Å apart."}]}, {"charge": 1, "method": "HSE06", "net_spin_μB": 1, "structure": "One Nb lies 0.32 Å along the normal and 0.62 Å sideways from a site of Pt, with 5 Se at 2.42, 2.55 (×2) and 2.64 (×2) Å and 2 Pt at 3.18 Å. From it, that site's other neighbours are 1 Se at 3.47 Å. One H lies 1.28 Å beyond the sheet's outer plane of atoms, leaning from its nearest atom, with 1 Se at 1.48 Å. The sheet bends by 0.2 Å across the cell. The Nb and the H are 4.92 Å apart.", "largest_moments_μB": ["Nb 0.82"], "Bader_charges_e": ["Nb +1.59", "H -0.05"], "one_electron_levels_in_the_gap_eV": {"HSE06": ["0.52: up, filled, 52% on Nb, 35% on Se, 13% on Pt", "1.62: up, empty, 55% on Se, 27% on Pt, 16% on Nb", "1.70: down, empty, 56% on Se, 30% on Pt, 13% on Nb"], "r²SCAN+rVV10 with spin–orbit coupling": ["0.60: filled", "1.00: empty", "1.07: empty", "1.26 (×2): empty"]}, "charge_correction_eV": 0.76, "nearest_atoms": ["Nb 1.69 0.97 -0.33", "H -1.69 -0.97 2.67", "Se -0.83 -0.48 1.56", "Se 3.35 1.93 -1.80", "Se -0.70 1.68 -1.22", "Se 1.11 -1.45 -1.22", "Se 1.21 2.85 1.33", "Se 3.08 -0.38 1.34", "Se -2.56 -3.64 1.39", "Se -4.43 -0.40 1.39", "Pt -2.56 0.64 0.14", "Pt -0.73 -2.54 0.14", "Pt 3.01 3.85 -0.12", "Pt 4.84 0.68 -0.12", "Pt -0.69 3.85 0.04", "Pt 2.99 -2.53 0.04"], "next_states_found": [{"higher_by_eV": {"HSE06": 0.12}, "net_spin_μB": 1, "structure": "One Nb lies 0.37 Å along the normal and 0.60 Å sideways from a site of Pt, with 5 Se at 2.42, 2.56 (×2) and 2.63 (×2) Å and 2 Pt at 3.19 Å. From it, that site's other neighbours are 1 Se at 3.79 Å. One H lies 1.60 Å along the normal and 1.06 Å sideways from a site of Pt, with 1 Se at 1.48 Å. The sheet bends by 0.2 Å across the cell. The Nb and the H are 2.64 Å apart."}, {"higher_by_eV": {"HSE06": 0.21}, "net_spin_μB": 1, "structure": "One Nb lies 0.53 Å sideways from a site of Pt, with 6 Se at 2.48, 2.50, 2.57, 2.67 and 2.81 (×2) Å and 2 Pt at 3.15 and 3.30 Å. One H lies 1.37 Å beyond the sheet's outer plane of atoms, leaning from its nearest atom, with 1 Se at 1.48 Å. The Nb and the H are 3.96 Å apart."}]}, {"charge": 0, "method": "HSE06", "net_spin_μB": 0, "structure": "One Nb lies 0.28 Å along the normal and 0.52 Å sideways from a site of Pt, with 1 H at 1.75 Å, 6 Se at 2.49, 2.53 (×2), 2.77 and 2.79 (×2) Å and 2 Pt at 3.21 Å. One H lies 1.82 Å along the normal and 1.36 Å sideways from a site of Pt, with 1 Nb at 1.75 Å. The Nb and the H are 1.76 Å apart.", "Bader_charges_e": ["Nb +1.75", "H -0.28"], "one_electron_levels_in_the_gap_eV": {"HSE06": ["0.08: filled, 84% on Se, 10% on Pt", "1.89: empty, 61% on Se, 36% on Pt"], "r²SCAN+rVV10 with spin–orbit coupling": ["1.28 (×4): empty", "1.35 (×2): empty"]}, "nearest_atoms": ["Nb 0.37 -0.21 0.34", "H -0.37 0.21 1.88", "Se -1.20 -1.81 1.52", "Se 0.97 1.95 1.52", "Se 2.55 0.62 -1.18", "Se 0.74 -2.52 -1.18", "Se 2.58 -1.48 1.41", "Se -1.12 0.65 -1.46", "Se -2.84 1.64 1.37", "Pt -2.82 -0.50 0.05", "Pt -0.97 2.69 0.05", "Pt 2.60 -3.62 0.09", "Pt 4.43 -0.44 0.09", "Pt 2.71 2.81 0.02", "Pt -1.08 -3.75 0.02"], "next_states_found": [{"higher_by_eV": {"HSE06": 0.29}, "net_spin_μB": 0, "structure": "One Nb lies 0.08 Å along the normal and 0.55 Å sideways from a site of Pt, with 6 Se at 2.50, 2.58 (×2), 2.60 and 2.79 (×2) Å and 3 Pt at 3.09, 3.39 and 3.42 Å. One H lies 1.34 Å beyond the sheet's outer plane of atoms, leaning from its nearest atom, with 1 Se at 1.50 Å. Of the host's atoms, these have drawn apart: Pt–Se from 2.50 to 3.19 Å. The Nb and the H are 3.22 Å apart."}, {"higher_by_eV": {"HSE06": 0.35}, "net_spin_μB": 2, "structure": "One Nb lies 0.31 Å along the normal and 0.66 Å sideways from a site of Pt, with 5 Se at 2.41, 2.56 (×2) and 2.65 (×2) Å and 2 Pt at 3.14 Å. From it, that site's other neighbours are 1 Se at 3.53 Å. One H lies 1.21 Å beyond the sheet's outer plane of atoms, leaning from its nearest atom, with 1 Se at 1.48 Å. The sheet bends by 0.2 Å across the cell. The Nb and the H are 4.99 Å apart."}]}, {"charge": -1, "method": "HSE06", "net_spin_μB": 1, "structure": "One Nb lies 0.05 Å along the normal and 0.49 Å sideways from a site of Pt, with 6 Se at 2.49, 2.57, 2.65, 2.70, 2.73 and 2.81 Å and 2 Pt at 3.16 and 3.30 Å. One H lies 1.22 Å beyond the sheet's outer plane of atoms, leaning from its nearest atom, with 1 Se at 1.50 Å. Of the host's atoms, these have drawn apart: Pt–Se from 2.50 to 3.14 Å. The sheet bends by 0.2 Å across the cell. The Nb and the H are 3.28 Å apart.", "largest_moments_μB": ["Nb 0.86"], "Bader_charges_e": ["Nb +1.63", "H -0.11"], "one_electron_levels_in_the_gap_eV": {"HSE06": ["0.04: up, filled, 87% on Se, 10% on Pt", "0.66: up, filled, 55% on Se, 24% on Pt, 19% on Nb", "0.75: up, filled, 44% on Nb, 40% on Se, 16% on Pt", "0.04: down, filled, 88% on Se, 10% on Pt", "0.68: down, filled, 63% on Se, 28% on Pt, 6% on Nb"], "r²SCAN+rVV10 with spin–orbit coupling": ["0.01 (×2): filled", "0.10 (×2): filled", "1.02: filled", "1.32 (×2): empty"]}, "charge_correction_eV": 0.74, "nearest_atoms": ["Nb 0.94 -0.48 0.09", "H -0.94 0.48 2.60", "Se -1.02 -0.81 1.85", "Se 2.84 0.96 -1.23", "Se 1.03 2.03 1.35", "Se -0.90 1.03 -1.19", "Se 1.07 -2.26 -1.66", "Se 2.99 -1.16 1.48", "Se -2.71 2.21 1.42", "Pt -2.72 0.04 0.19", "Pt -0.73 -3.15 -0.22", "Pt 2.86 -3.16 -0.07", "Pt 2.85 3.13 0.05", "Pt -0.82 3.16 0.09", "Pt 4.73 -0.02 0.07"], "next_states_found": [{"higher_by_eV": {"HSE06": 0.03}, "net_spin_μB": 1, "structure": "One Nb lies 0.23 Å along the normal and 0.56 Å sideways from a site of Pt, with 1 H at 1.76 Å, 6 Se at 2.46, 2.53 (×2), 2.79 (×2) and 2.81 Å and 2 Pt at 3.13 and 3.18 Å. One H lies 0.47 Å beyond the sheet's outer plane of atoms, leaning from its nearest atom, with 1 Nb at 1.76 Å. The Nb and the H are 1.75 Å apart."}]}], "lowest_neutral_shapes_of_the_search": [{"method": "r²SCAN+rVV10, roughly, in the small cell", "above_the_lowest_eV": 0.0, "net_spin_μB": 0, "structure": "One Nb lies 0.25 Å along the normal and 0.53 Å sideways from a site of Pt, with 1 H at 1.76 Å, 6 Se at 2.50, 2.54 (×2) and 2.78 (×3) Å and 2 Pt at 3.19 Å. One H lies 1.80 Å along the normal and 1.39 Å sideways from a site of Pt, with 1 Nb at 1.76 Å. The Nb and the H are 1.76 Å apart."}, {"method": "r²SCAN+rVV10, roughly, in the small cell", "above_the_lowest_eV": 0.3, "net_spin_μB": 2, "structure": "One Nb lies 0.30 Å along the normal and 0.64 Å sideways from a site of Pt, with 5 Se at 2.42, 2.56 (×2) and 2.63 (×2) Å and 2 Pt at 3.13 Å. From it, that site's other neighbours are 1 Se at 3.73 Å. One H lies 1.48 Å along the normal and 1.02 Å sideways from a site of Pt, with 1 Se at 1.50 Å. The Nb and the H are 2.48 Å apart."}, {"method": "r²SCAN+rVV10, roughly, in the small cell", "above_the_lowest_eV": 0.34, "net_spin_μB": 0, "structure": "One Nb lies 0.08 Å along the normal and 0.55 Å sideways from a site of Pt, with 6 Se at 2.51, 2.61 (×3), 2.80 and 2.82 Å and 3 Pt at 3.08 and 3.41 (×2) Å. One H lies 1.36 Å beyond the sheet's outer plane of atoms, leaning from its nearest atom, with 1 Se at 1.50 Å. Of the host's atoms, these have drawn apart: Pt–Se from 2.51 to 3.16 Å. The Nb and the H are 3.26 Å apart."}, {"method": "r²SCAN+rVV10, roughly, in the small cell", "above_the_lowest_eV": 0.35, "net_spin_μB": 0, "structure": "One Nb lies 0.50 Å along the normal and 0.06 Å sideways from a site of Pt, with 1 H at 1.73 Å and 6 Se at 2.56 (×2), 2.58, 2.71, 2.73 and 2.75 Å. One H lies 2.23 Å along the normal from a site of Pt, with 1 Nb at 1.73 Å. The Nb and the H are 1.73 Å apart."}], "the_same_neutral_atoms_as_another_defect": {"lower_by_eV": {"HSE06": 0.17, "r²SCAN+rVV10": 0.26}, "method": "HSE06", "net_spin_μB": 0, "structure": "One Nb lies 0.08 Å along the normal and 0.50 Å sideways from a site of Pt, with 6 Se at 2.43, 2.50, 2.59, 2.62, 2.76 and 2.81 Å and 3 Pt at 3.17, 3.20 and 3.44 Å. One H lies 1.10 Å from the sheet's middle plane, bridging two atoms, with 1 Se at 1.65 Å and 1 Pt at 1.79 Å. Of the host's atoms, these have drawn apart: Pt–Se from 2.50 to 3.37 Å. The sheet bends by 0.1 Å across the cell. The Nb and the H are 4.63 Å apart."}, "run_times": ["r²SCAN+rVV10 single point in our DFT code (36 atoms): 16 s on 4 vCPUs (AMD EPYC).", "r²SCAN+rVV10 rough relaxations of the search, up to eight in turn, in our DFT code, 20 runs (37 atoms): 89 to 1,916 s each on 4 vCPUs (AMD EPYC 9755).", "relaxations with a learned potential, and not DFT (37 atoms): 8 s on one shared H100.", "r²SCAN+rVV10 single point in our DFT code, 6 runs (75 to 76 atoms): 33 to 185 s each on 16 vCPUs (AMD EPYC, AMD EPYC 9755).", "r²SCAN+rVV10 relaxation in our DFT code, 19 runs (76 atoms): 100 to 581 s each on 16 vCPUs (AMD EPYC 9755).", "HSE06 single point in our DFT code (75 atoms): 195 s on 16 vCPUs (AMD EPYC).", "HSE06 relaxation in our DFT code, 18 runs (76 atoms): 13 to 34 s each on one H100.", "r²SCAN+rVV10 search for a lower electronic state in our DFT code, 6 runs (76 atoms): 392 to 765 s each on 16 vCPUs (AMD EPYC 9755).", "HSE06 search for a lower electronic state in our DFT code, 6 runs (76 atoms): 36 to 48 s each on one H100.", "screened hybrid single point in our DFT code (75 atoms): 23 s on one H200.", "screened hybrid single point with a search for a lower electronic state in our DFT code, 4 runs (76 atoms): 38 to 91 s each on one H100.", "rev-vdW-DF2 single point in our DFT code (75 atoms): 33 s on 16 vCPUs (AMD EPYC).", "rev-vdW-DF2 relaxation with a search for a lower electronic state in our DFT code, 4 runs (76 atoms): 128 to 425 s each on 16 vCPUs (AMD EPYC 9755).", "r²SCAN+rVV10 spin–orbit single point in our DFT code (75 atoms): 12 s on one H100.", "r²SCAN+rVV10 spin–orbit single point with a search for a lower electronic state in our DFT code, 4 runs (76 atoms): 20 to 43 s each on one H100."]}